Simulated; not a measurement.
{"formula": "BaPd2As2", "space_group": "P4/mmm", "property": "surface energy and work function", "of": {"face": "(1 0 1)", "terminations": ["Pd, with As at 0.95 Å beneath it as cut", "As, with BaPd at 0.79 Å beneath it as cut"]}, "method": {"name": "r²SCAN on a slab", "program": "dft", "known_error": "In our r²SCAN tests, work functions were 0.2 eV too low on average and up to 0.7 (37 faces of 16 crystals), and five elements' mean surface energies within 21% of measurement; compounds' are untested."}, "notes": ["The surface stress is rough: in our test on one face of a metal, it went from 0.8 to 1.9 N/m with the mesh and the thickness.", "The cut breaks 12.6 Ba–As (3.48 Å), 6.3 Pd–As (2.56 Å) and 6.3 Pd–Pd (3.09 Å) bonds per nm², for the two new faces together.", "The slab's two sides differ, so its energy and stress are their means, and any pair of numbers is in the order of the terminations.", "The slab is bare and stoichiometric. A learned potential (PET-OMat) chose its cut and starting positions, from which r²SCAN relaxed it, with its middle held. A reconstruction may have been missed, and no other thickness was tried."], "structure": {"cell": {"a": 4.376, "c": 5.822}, "sites": [["Ba", "1a", 0, 0, 0], ["Pd", "2e", 0, 0.5, 0.5], ["As", "2h", 0.5, 0.5, 0.2729]], "relaxed_in": "r²SCAN", "starting_structure": "a calculated one from the Materials Project", "slab": {"atoms": 25, "thickness_A": 17.5, "surface_cell": {"a": 4.38, "b": 7.28, "gamma": 90.0}}}, "values": {"mean_surface_energy_J_per_m2": 0.79, "work_function_eV": [3.74, 3.9], "mean_tensile_surface_stress_averaged_over_directions_N_per_m": 0.8, "outer_atoms_move_out_from_slab_middle_A": [{"Pd": -0.21}, {"As": -0.05}]}, "ground_state": {"method": "r²SCAN", "program": "dft", "energy_above_hull_meV_per_atom": 0, "magnetic_order": "none"}, "notes_on_the_results": {"notes": ["Another cut of this face gives 0.79 J/m²."]}, "run_times": {"this_property": ["The learned potential PET-OMat, first guess at the structure, which DFT may not use (5 atoms): 11 s on 4 vCPUs (Intel Xeon).", "The learned potential PET-OMat, screening and relaxations of candidate slabs, 3 runs (at most 112 atoms): from 41 s (1 face) to 1.8 min (12 faces) on 16 vCPUs, summing to 3.5 min.", "r²SCAN relaxation in a fixed cell (30 atoms, 36 k-points, cell with vacuum, 6 steps): 7.2 min on 4 vCPUs (AMD EPYC 7571).", "r²SCAN relaxation in a fixed cell, 4 runs (cell with vacuum): from 43 s (20 atoms, 63 k-points, 6 steps) to 99 s (50 atoms, 27 k-points, 6 steps) on 16 vCPUs (AMD EPYC), summing to 4.8 min.", "r²SCAN single point, 4 runs: from 37 s (5 atoms, 1,950 k-points) to 4.0 min (30 atoms, 81 k-points, cell with vacuum) on 4 vCPUs, summing to 6.2 min.", "r²SCAN single point, 6 runs: from 20 s (10 atoms, 975 k-points) to 1.8 min (50 atoms, 52 k-points, cell with vacuum) on 16 vCPUs (AMD EPYC), summing to 5.6 min.", "Together these used 4.6 vCPU-hours.", "These runs were for 5 cuts of its faces together."]}}